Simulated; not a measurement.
{"formula": "Y12Cu5Bi", "space_group": "Immm", "property": "orbital make-up of the electronic states", "method": {"name": "r²SCAN, with Löwdin's projections of the states", "program": "our DFT code", "known_error": "In our tests on 61 crystals, our DFT code and VASP agreed within 0.05 eV on a centre and 1 point on a share nine times in ten, but another choice of orbitals often changes a share by 10 to 60% of itself, and typically moves a centre by 0.1 eV, or by 0.3 for an early metal's d and 0.7 for a metal's p."}, "notes": ["Our DFT code projects the states on free atoms' orbitals, made orthogonal by Löwdin's method, and our own script averages over energy, so counts and shares are approximate.", "A shell's centre is the mean energy of the middle 80% of its filled states, over all its element's atoms, and its marks are the means around their 10% and 90% points. Its count includes its share of the bonds, so a formally empty shell has one too.", "Energies are from the Fermi level, and states are counted down to −12 eV, or −17 for Y 4d, Bi 6s and Bi 6p. A shell may have gaps between its marks, so its centre is a mean and needn't be a level. Weight in a distant band can pull a mark far out, and the centre too.", "Densities of states are of both spins, and are converged to about 5%, except beside narrow peaks and in dips. Those at the Fermi level are averaged over about 0.1 eV, so beside a steep edge they take in its tail.", "The rest of the states lies in shells that aren't named, such as most elements' outer s, or in no orbital, as between the atoms. Most metals' empty p shells aren't projected on, so their neighbours' counts and shares take in part of that weight.", "The d shell of Y is wide enough to take in part of the neighbours' states, so its weight in the filled states and at the Fermi level can be too high.", "These states are calculated without spin–orbit coupling, which would split Bi 6p."], "caution": "The crystal's structure or ground state is in some doubt; see the notes after the results.", "values": {"filled_shells": {"Y 4d": {"electrons_per_atom": 2.1, "centre_eV": -1.45, "lower_mark_eV": -3.7, "upper_mark_eV": -0.3}, "Cu 3d": {"electrons_per_atom": 9.7, "centre_eV": -3.44, "lower_mark_eV": -3.9, "upper_mark_eV": -2.9}, "Bi 6s": {"electrons_per_atom": 1.7, "centre_eV": -11.45, "lower_mark_eV": -11.5, "upper_mark_eV": -10.4}, "Bi 6p": {"electrons_per_atom": 3.9, "centre_eV": -3.1, "lower_mark_eV": -4.1, "upper_mark_eV": -1.4}}, "states_at_the_fermi_level_per_eV_per_atom": 0.79, "mean_states_per_eV_per_atom_in_ranges_from_the_fermi_level": {"−1.5 to 0 eV": 0.79, "−0.3 to 0 eV": 0.73, "0 to 0.3 eV": 0.85, "0 to 1.5 eV": 1.14}, "shares_at_the_fermi_level_percent": {"Y 4d": 76, "Cu 3d": 3, "Bi 6p": 1, "the rest": 19}, "states_at_the_fermi_level_per_eV_per_atom_of_its_element": {"Y 4d": 0.91, "Cu 3d": 0.099, "Bi 6s": 0.022, "Bi 6p": 0.11}}, "structure": {"cell": {"a": 9.478, "b": 9.717, "c": 10.274}, "sites": [["Y", "8l", 0, 0.1944, 0.2153], ["Y", "8m", 0.3072, 0, 0.3178], ["Y", "8n", 0.286, 0.1788, 0], ["Cu", "2a", 0, 0, 0], ["Cu", "4g", 0, 0.3636, 0], ["Cu", "4j", 0.5, 0, 0.1192], ["Bi", "2c", 0.5, 0.5, 0]], "relaxed_in": "r²SCAN", "starting_structure": "a calculated one from the Alexandria database"}, "ground_state": {"method": "r²SCAN", "program": "our DFT code", "energy_above_hull_meV_per_atom": 21, "magnetic_order": "ferromagnetic", "kind_of_order_is_decided_in_this_method": false}, "notes_on_the_results": {"notes": ["Within 1.5 eV of the Fermi level the density of states, per eV and atom and averaged over about 0.1 eV, is highest (1.49) at +0.85 eV. Within 1.5 eV of the Fermi level it is lowest (0.52) at −0.90 eV.", "The remaining notes are on the crystal's structure and ground state.", "DFT often gives a metal weak moments that the real one lacks, so this one's may not be real."]}, "run_times": {"this_property": ["Our DFT code, r²SCAN single point with density of states, 2 runs (18 atoms, 10×10×10 k-mesh for the density of states, spin-polarised): 4.5 min (6×6×6 k-mesh) and 7.5 min (8×8×8 k-mesh) on 16 vCPUs (AMD EPYC)."]}}